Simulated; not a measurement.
{"formula": "Rb2Sc2As2O", "space_group": "I4/mmm", "property": "band gap", "method": {"name": "HSE06, without phonons or spin–orbit coupling, but for the values that name the coupling", "program": "dft", "known_error": "In our tests on 27 semiconductors to which it gave under 1 eV, HSE06 missed the measured gap by 0.2 eV on average."}, "notes": ["HSE06's band edges were sought on its k-mesh, at points where the ground state's bands lie at or near their edges, and where its own levels pointed to a narrower gap. So a place that symmetry doesn't fix is usually taken from those bands, and is only rough.", "The change that spin–orbit coupling makes to the gap is from HSE06 made self-consistent with it.", "Coordinates of k are in the reciprocal axes of the conventional cell."], "caution": "The crystal's structure or ground state is in some doubt; see the notes after the results.", "values": {"band_gap_eV": 0.73, "gap_type": "indirect", "valence_top_at": "near k = (0.17, 0.16, 0)", "conduction_bottom_at": "Γ", "least_direct_gap_eV": 0.84, "least_direct_gap_at": "zone-boundary point k = (0, 0, 1)", "band_gap_with_spin_orbit_eV": 0.72, "gap_type_with_spin_orbit": "indirect, but nearly direct", "least_direct_gap_with_spin_orbit_eV": 0.74}, "structure": {"cell": {"a": 4.37, "c": 17.619}, "sites": [["Rb", "4e", 0, 0, 0.1818], ["Sc", "4c", 0, 0.5, 0], ["As", "4e", 0, 0, 0.3984], ["O", "2a", 0, 0, 0]], "relaxed_in": "r²SCAN+rVV10", "starting_structure": "a calculated one from the Alexandria database"}, "ground_state": {"method": "r²SCAN+rVV10", "program": "dft", "energy_above_hull_meV_per_atom": 8, "band_gap_eV": 0.23, "magnetic_order": "none"}, "notes_on_the_results": {"notes": ["The remaining notes are on the crystal's structure and ground state.", "The crystal's strongest bonds, judged by their lengths, formed layers before its relaxation, and now form a three-dimensional network."]}, "run_times": {"this_property": ["HSE06 single point with band energies, 4 runs (7 atoms, 147 k-points): from 16 s (bands at 2 k-points) to 18 s (bands at 4 k-points) on 16 vCPUs (AMD EPYC), summing to 69 s.", "r²SCAN+SOC single point with band energies (7 atoms, 64 k-points, with a search for the band edges over many further k-points): 7 s on 16 vCPUs (AMD EPYC).", "HSE06+SOC single point with band energies, 2 runs (7 atoms, 147 k-points): 1.8 min (bands at 2 k-points) and 2.2 min (bands at 3 k-points) on 16 vCPUs (AMD EPYC).", "r²SCAN single point, 2 runs (7 atoms): 6 s (64 k-points) and 7 s (243 k-points) on 4 vCPUs (AMD EPYC).", "r²SCAN single point with band energies, 3 runs (7 atoms, 147 k-points): from 9 s (bands at 26 k-points) to 14 s (bands at 93 k-points) on 4 vCPUs (AMD EPYC), summing to 32 s.", "Together these used 87 vCPU-minutes."]}}